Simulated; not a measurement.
{"formula": "GaSb", "space_group": "F-43m", "property": "a dopant's or impurity's charge states, levels and formation energy", "of": {"defect": "K on Ga's site"}, "series": ["Guests on Ga's site in GaSb (F-43m)", "K on Ga's site in different crystals"], "results": {"r²SCAN+rVV10": {"method": {"name": "r²SCAN+rVV10 supercell at one k-point, searched from several starting structures in PBEsol, corrected for its size, and set against HSE06's band edges, with the energies of the states that are stable or nearly so from a larger supercell of 128 atoms at four k-points", "program": "VASP 6.6.1 for the supercells and the alignment of the band edges, and our DFT code for the host's permittivities, gap in HSE06 and competing phases, with our own scripts for the search, the relaxations and the size correction", "known_error": "As it's run here, against 16 measured levels of s and p elements on a site (12 in Si or Ge), this method was 0.09 eV off on average, or 7% of the gap (34% at worst), where guessing mid-gap is 31% off. That passed our mark. It gave no value for 2 more. The tests of the method as it's run here weren't blind: the calculation, and our rules for which values count, were refined after results on those cases had been seen, though nothing was fitted to them. Formation energies were checked only for 8 interstitial 3d metals in Si, and were 0.43 eV (16%) from measured ones on average, and mostly too low.", "formation_energies": "They are VASP's, all raised by 0.02 eV, which is our DFT code's difference from it on single points at a charge of −1, each with its own elements. That is because VASP's PAW files here are lighter."}, "values": {"host_band_gap_in_HSE06_eV": 0.88, "stable_charges": [0, -1, -2], "further_charges_may_be_stable": true, "transition_levels": [{"charges": "0/-1", "above_valence_band_eV": 0.39, "below_conduction_band_eV": 0.49}, {"charges": "-1/-2", "above_valence_band_eV": 0.45, "below_conduction_band_eV": 0.43}], "formation_energy_with_fermi_level_at_valence_band_top_eV": {"0": 3.1, "-1": 3.49, "-2": 3.94}, "formation_energy_with_fermi_level_in_mid_gap_eV": 3.05, "growth_for_these_energies": {"favours_the_defect": "most", "chemical_potentials_from_elements_at_0_K_eV": {"K": -1.17, "Ga": -0.33}, "in_equilibrium_with": ["solid KGaSb₂ from the Materials Project"]}, "unpaired_electrons": {"0": 0, "-1": 1, "-2": 0}, "capture_of_a_carrier": {"check_of_the_relaxation_energy": {"method": "r²SCAN+rVV10 in VASP, on its own structures, corrected for each cell's size", "in_the_first_supercell_at_one_k_point_eV": 0.25, "in_128_atoms_with_four_k_points_eV": 0.07, "note": "With those four the defect's level is a partly filled band, which can hide a real Jahn–Teller distortion, so that cell's value may itself be too low.", "doubt": "With the atoms held in the first supercell, that method's carrier may be mixed with its band, so that value isn't settled."}, "doubt": "In r²SCAN+rVV10 a larger supercell with four k-points makes the relaxation energy 72% lower. With those four the defect's level is a partly filled band, which can hide a real Jahn–Teller distortion, so that cell's value may itself be too low. Neither cell's value is known to be right. This capture's own is the first cell's, so it and the distance, Huang–Rhys factor, barrier and emission that go with it can't be trusted. The zero-phonon line doesn't depend on it.", "charge_before": -2, "captures": "hole", "zero_phonon_line_eV": 0.45, "relaxation_energy_eV": null, "mean_phonon_energy_meV": null, "huang_rhys_factor": null, "classical_barrier_to_nonradiative_capture_eV": null, "emission_peak_if_radiative_eV": null, "emission_width_at_300_K_eV": null}}, "bader_charges": {"method": "Bader's partition of r²SCAN+rVV10's density in our DFT code, on VASP's structures and spins, in units of e. They are usually much smaller than formal charges.", "by_the_cell's_charge": {"0": {"guest": 0.71, "atom_that_it_replaces": 0.37, "nearest_neighbours": [{"element": "Ga", "count": 4, "mean_charge": 0.33, "in_the_perfect_crystal": 0.37}, {"element": "Sb", "count": 6, "mean_charge": -0.4, "in_the_perfect_crystal": -0.37}]}, "−1": {"guest": 0.71, "atom_that_it_replaces": 0.37, "nearest_neighbours": [{"element": "Ga", "count": 2, "mean_charge": 0.28, "in_the_perfect_crystal": 0.37}, {"element": "Sb", "count": 4, "mean_charge": -0.41, "in_the_perfect_crystal": -0.37}]}, "−2": {"guest": 0.7, "atom_that_it_replaces": 0.37, "nearest_neighbours": [{"element": "Ga", "count": 2, "mean_charge": 0.25, "in_the_perfect_crystal": 0.37}, {"element": "Sb", "count": 4, "mean_charge": -0.43, "in_the_perfect_crystal": -0.37}]}}}, "second_code": {"method": "Our DFT code repeated the stable states in r²SCAN+rVV10 as single points on VASP's structures and spins, with its own PAW files and its own energies of the elements. It then searched each for a lower electronic state, with the spin free and the atoms held. The structures, the band edges, any change in a larger supercell and any hydrogen-like estimate are taken from the first calculation, so those aren't checked.", "levels_above_valence_band": {"(0/−1)": {"VASP_eV": 0.39, "dft_eV": 0.39, "difference_as_percent_of_the_gap": 0.5}, "(−1/−2)": {"VASP_eV": 0.45, "dft_eV": 0.45, "difference_as_percent_of_the_gap": -0.2}}, "formation_energy_from_the_elements_in_mid_gap": {"VASP_eV": 2.2, "dft_eV": 2.21, "difference_as_percent": 0.9}, "search_by_charge": {"0": "It found no state more than 0.05 eV lower.", "−1": "It found no state more than 0.05 eV lower.", "−2": "It found no state more than 0.05 eV lower."}}, "g0w0": {"method": "Our DFT code ran G₀W₀ from r²SCAN, without spin–orbit coupling, on the host's own cell, with a k-mesh of 4×4×4, and on the defect's closed shells, with the supercell's 54 sites and one k-point. A closed shell's quasiparticle gives the level with the atoms held, and our own code corrects that for the cell's size, taking its charge as a point. VASP's energy of the relaxation that follows is added where an electron leaves, and subtracted where one arrives. A level that takes several electrons at once is the mean of its steps. These levels weren't converged in the cell's size or checked against measurements, and a d or f level can depend strongly on the functional from which G₀W₀ starts.", "host's_gap_eV": 0.86, "levels": {"(0/−1)": {"r²SCAN+rVV10's_level_as_percent_of_HSE06's_gap": 44, "G₀W₀'s_level_above_its_valence_band_eV": 0.48, "as_percent_of_its_gap": 56, "steps": [{"from_charge": 0, "to_charge": -1, "G₀W₀'s_level_with_the_atoms_held_eV": 1.23, "r²SCAN+rVV10's_relaxation_energy_eV": 0.29, "change_in_a_larger_supercell_eV": -0.45}]}, "(−1/−2)": {"r²SCAN+rVV10's_level_as_percent_of_HSE06's_gap": 51, "G₀W₀'s_level_above_its_valence_band_eV": 0.41, "as_percent_of_its_gap": 48, "steps": [{"from_charge": -2, "to_charge": -1, "G₀W₀'s_level_with_the_atoms_held_eV": 0.46, "r²SCAN+rVV10's_relaxation_energy_eV": 0.25, "change_in_a_larger_supercell_eV": -0.29, "doubt": "With the atoms held in the first supercell, the carrier may be mixed with its band, so this relaxation energy isn't settled, and the level is less sure."}]}}}}, "HSE06": {"method": {"name": "HSE06 supercell at one k-point, with the atoms relaxed from where r²SCAN+rVV10 left them after a search in PBEsol, and corrected for its size, with r²SCAN+rVV10's changes of energy in a larger supercell of 128 atoms at four k-points", "program": "Our DFT code, after the semilocal runs in VASP 6.6.1, with our own scripts for the search, the relaxations and the size correction", "known_error": "As it's run here, against 18 measured levels of s and p elements on a site (13 in Si or Ge), this method was 0.08 eV off on average, or 9% of the gap (36% at worst), and mostly too high, where guessing mid-gap is 32% off. That passed our mark. The tests of the method as it's run here weren't blind: the calculation, and our rules for which values count, were refined after results on those cases had been seen, though nothing was fitted to them."}, "values": {"host_band_gap_eV": 0.88, "stable_charges": [0, -2], "further_charges_may_be_stable": true, "transition_levels": [{"charges": "0/-2", "above_valence_band_eV": 0.35, "below_conduction_band_eV": 0.53}]}}, "DD-RSH-CAM": {"method": {"name": "DD-RSH-CAM supercell at one k-point, with the atoms relaxed from where r²SCAN+rVV10 left them after a search in PBEsol, and corrected for its size, with r²SCAN+rVV10's changes of energy in a larger supercell of 128 atoms at four k-points", "program": "Our DFT code, after the semilocal runs in VASP 6.6.1, with our own scripts for the search, the relaxations and the size correction", "known_error": "As it's run here, against 16 measured levels of s and p elements on a site (13 in Si or Ge), this method was 0.10 eV off on average, or 10% of the gap (42% at worst), and mostly too high, where guessing mid-gap is 31% off. That passed our mark. It gave no value for 2 more. The tests of the method as it's run here weren't blind: the calculation, and our rules for which values count, were refined after results on those cases had been seen, though nothing was fitted to them."}, "values": {"host_band_gap_eV": 1.01, "stable_charges": [0, -2], "further_charges_may_be_stable": true, "transition_levels": [{"charges": "0/-2", "above_valence_band_eV": 0.37, "below_conduction_band_eV": 0.64}]}}}, "agreement": "The functionals r²SCAN+rVV10, HSE06 and DD-RSH-CAM agree that this defect can turn negative (an acceptor level), but not on its charges: in r²SCAN+rVV10 it is stable at a charge of 0, −1 and −2; in HSE06 and DD-RSH-CAM at 0 and −2. A level counts here however deep it is, and needn't dope the crystal. Further charges may be stable in each. The one level that can be compared is (0/−2): HSE06 and DD-RSH-CAM put it 40% and 37% of the way up their gaps, and differ by 3% of the gap. These results aren't independent: the hybrids start from r²SCAN+rVV10's structures and spins, or from each other's, and try no other charge, and r²SCAN+rVV10 takes HSE06's band edges.", "formation_energy_from_the_elements_in_mid_gap": {"about": "The guest comes from its element at 0 K, and any atom that it replaces returns to its own, so no compound limits their chemical potentials. The Fermi level is in the middle of HSE06's gap, and each method has its own lowest charge there. The elements have r²SCAN's structures and magnetic orders in each method, but for weak moments and moves worth under 0.05 eV, and any change that r²SCAN found in a larger supercell is added in each. Unless it's noted otherwise, the r²SCAN and rev-vdW-DF2 values are VASP's, shifted by our DFT code's difference from it on single points in r²SCAN. The HSE06 value comes from the same code and supercells as its levels, with no dispersion forces. The rev-vdW-DF2 value comes from single points in VASP on r²SCAN's structures and spins, at each charge within 0.5 eV of the lowest in r²SCAN. HSE06's and rev-vdW-DF2's formation energies haven't been checked against measurements. The charge in mid-gap is −1 in r²SCAN+rVV10, −2 in HSE06, −2 in rev-vdW-DF2.", "r²SCAN+rVV10": {"program": "VASP, shifted towards our DFT code", "charge": -1, "energy_eV": 2.21}, "HSE06": {"program": "our DFT code", "charge": -2, "energy_eV": 2.59, "by_charge_with_fermi_level_at_valence_band_top_eV": {"0": 2.77, "−2": 3.47}}, "rev-vdW-DF2": {"program": "VASP, shifted towards our DFT code", "charge": -2, "energy_eV": 1.82}, "agreement": {"on_the_sign": "they agree", "spread_eV": 0.77, "spread_as_percent_of_the_mean_size": 35}}, "explaining_quantities": {"about": "These are for the first supercell, and the charges that came out stable, except those whose energy is only an estimate. Each functional relaxes from the last one's structure, and stops once it's predicted to gain under 8 meV more (16 in r²SCAN, after its first step), so distances may be a few hundredths of an Å off its own minimum, or still the last one's. One k-point can split bonds that should be equal, by as much as 6% for a soft centre in a narrow gap, and so a splitting of that size doesn't show a real distortion. A guest's move off its site may be false too. Orbitals are Kohn–Sham ones at the supercell's one k-point, which misses the band edges, and count from that functional's own valence-band top with no correction for the cell's charge, so they aren't transition levels. The nearest atoms needn't all be bonded.", "host_band_edges_on_r²SCAN+rVV10's_structure_with_the_mean_potentials_aligned": {"r²SCAN+rVV10": {"valence_band_top_eV": 0.0, "conduction_band_bottom_eV": 0.5}, "HSE06": {"valence_band_top_eV": -0.2, "conduction_band_bottom_eV": 0.67}}, "host_static_permittivity_in_r²SCAN_principal_values": [16.3, 16.3, 16.3], "r²SCAN+rVV10": {"moments_and_shares": "within VASP's atomic spheres", "nearest_atoms_of_the_replaced_atom_Å": {"Sb": [2.64, 2.64, 2.64, 2.64]}, "by_charge": {"0": {"nearest_atoms_Å": {"Sb": [3.04, 3.05, 3.33, 3.34, 3.53, 3.55], "Ga": [3.47, 3.51, 3.61, 3.65]}, "guest_off_its_site_Å": 1.53, "largest_move_of_a_host_atom_Å": 1.17, "the_cell's_moment_μB": 0, "highest_filled_orbital": {"eV": -0.29, "percent_on_the_guest": 0}, "lowest_empty_orbital": {"eV": 0.83, "percent_on_the_guest": 2}}, "-1": {"nearest_atoms_Å": {"Sb": [3.0, 3.01, 3.3, 3.33, 3.7, 3.73], "Ga": [3.4, 3.44]}, "guest_off_its_site_Å": 1.51, "largest_move_of_a_host_atom_Å": 1.38, "the_cell's_moment_μB": 1, "moment_on_the_guest_μB": 0.02, "highest_filled_orbital": {"eV": 0.32, "percent_on_the_guest": 2}, "lowest_empty_orbital": {"eV": 0.62, "percent_on_the_guest": 3}}, "-2": {"nearest_atoms_Å": {"Sb": [2.98, 3.05, 3.12, 3.31], "Ga": [3.25, 3.57, 3.72]}, "guest_off_its_site_Å": 1.42, "largest_move_of_a_host_atom_Å": 1.59, "the_cell's_moment_μB": 0, "highest_filled_orbital": {"eV": 0.08, "percent_on_the_guest": 2}, "lowest_empty_orbital": {"eV": 1.2, "percent_on_the_guest": 0}}}}, "HSE06": {"moments_and_shares": "Hirshfeld's and Voronoi's, in our DFT code", "nearest_atoms_of_the_replaced_atom_Å": {"Sb": [2.64, 2.64, 2.64, 2.64]}, "by_charge": {"0": {"nearest_atoms_Å": {"Sb": [3.04, 3.06, 3.31, 3.31, 3.56, 3.57], "Ga": [3.49, 3.52, 3.63, 3.66]}, "guest_off_its_site_Å": 1.51, "largest_move_of_a_host_atom_Å": 1.18, "the_cell's_moment_μB": 0, "highest_filled_orbital": {"eV": -0.34, "percent_on_the_guest": 1}, "lowest_empty_orbital": {"eV": 1.18, "percent_on_the_guest": 3}}, "-2": {"nearest_atoms_Å": {"Sb": [2.99, 3.01, 3.09, 3.27], "Ga": [3.26, 3.58, 3.71]}, "guest_off_its_site_Å": 1.39, "largest_move_of_a_host_atom_Å": 1.56, "the_cell's_moment_μB": 0, "highest_filled_orbital": {"eV": 0.03, "percent_on_the_guest": 3}, "lowest_empty_orbital": {"eV": 1.59, "percent_on_the_guest": 1}}}}, "DD-RSH-CAM": {"moments_and_shares": "Hirshfeld's and Voronoi's, in our DFT code", "nearest_atoms_of_the_replaced_atom_Å": {"Sb": [2.64, 2.64, 2.64, 2.64]}, "by_charge": {"0": {"nearest_atoms_Å": {"Sb": [3.04, 3.06, 3.27, 3.28, 3.53, 3.54], "Ga": [3.48, 3.51, 3.62, 3.64]}, "guest_off_its_site_Å": 1.53, "largest_move_of_a_host_atom_Å": 1.18, "the_cell's_moment_μB": 0, "highest_filled_orbital": {"eV": -0.31, "percent_on_the_guest": 1}, "lowest_empty_orbital": {"eV": 1.17, "percent_on_the_guest": 3}}, "-2": {"nearest_atoms_Å": {"Sb": [2.99, 3.02, 3.09, 3.27], "Ga": [3.24, 3.56, 3.69]}, "guest_off_its_site_Å": 1.43, "largest_move_of_a_host_atom_Å": 1.6, "the_cell's_moment_μB": 0, "highest_filled_orbital": {"eV": 0.05, "percent_on_the_guest": 3}, "lowest_empty_orbital": {"eV": 1.59, "percent_on_the_guest": 1}}}}}, "structure": {"host": {"relaxed_in": "r²SCAN+rVV10", "relaxed_by": "our DFT code", "cell": {"a": 6.105}, "sites": [["Ga", "4a", 0, 0, 0], ["Sb", "4c", 0.25, 0.25, 0.25]], "starting_structure": "a calculated one from the Materials Project"}, "defect_in_r²SCAN+rVV10": {"supercell_vectors_Å": [[9.157, 0.0, -9.157], [0.0, 9.157, -9.157], [9.157, 9.157, 0.0]], "the_16_nearest_atoms_from_the_guest_by_charge_Å": {"0": [["Sb", -2.13, 0.01, 2.16], ["Sb", 2.16, -0.39, -2.12], ["Sb", -1.4, 2.81, -1.11], ["Sb", 1.13, 2.79, 1.43], ["Ga", -0.06, -1.59, -3.09], ["Ga", 3.13, -1.58, 0.11], ["Sb", -1.59, -2.88, -1.28], ["Sb", 1.32, -2.86, 1.64], ["Ga", -3.28, -1.48, 0.29], ["Ga", -0.26, -1.46, 3.34], ["Ga", -3.12, 1.65, -2.77], ["Ga", 2.81, 1.66, 3.15], ["Ga", -0.12, -4.54, 0.18], ["Ga", 2.96, 1.95, -2.91], ["Sb", -1.67, 0.05, -4.38], ["Sb", 4.44, 0.05, 1.72]], "-1": [["Sb", 2.1, 0.0, -2.15], ["Sb", -2.08, -0.79, 2.02], ["Sb", 1.53, 2.76, 0.95], ["Sb", -1.04, 2.73, -1.59], ["Ga", 0.25, -1.76, 2.9], ["Ga", -2.95, -1.73, -0.33], ["Sb", 1.79, -3.04, 1.12], ["Sb", -1.18, -3.02, -1.84], ["Ga", 3.4, -1.55, -0.45], ["Ga", 0.38, -1.53, -3.44], ["Ga", -2.76, 1.64, 2.69], ["Ga", 3.23, 1.56, 2.61], ["Ga", -2.7, 1.57, -3.32], ["Sb", 1.79, -0.06, 4.21], ["Ga", 0.28, -4.65, -0.35], ["Sb", -4.29, -0.05, -1.87]], "-2": [["Sb", -1.58, -1.38, 2.12], ["Sb", 2.43, -0.33, -1.8], ["Sb", -0.51, 2.6, -1.64], ["Ga", -2.39, -2.18, -0.28], ["Sb", 2.05, 2.39, 1.0], ["Ga", 0.87, -2.05, 2.79], ["Ga", -2.24, 1.11, 2.75], ["Ga", 0.96, -1.91, -3.32], ["Sb", -0.65, -3.46, -1.82], ["Ga", -2.12, 1.23, -3.25], ["Sb", -3.69, -0.42, -1.79], ["Sb", 2.42, -3.44, 1.16], ["Ga", 3.95, -1.91, -0.39], ["Ga", -2.15, 4.17, -0.35], ["Sb", -3.71, 2.67, 1.19], ["Ga", 3.79, 1.22, 2.66]]}}}, "notes": {"on all the methods": ["Charges from 0 to −2 were calculated, in a supercell of 54 atoms whose images lie 12.9 Å apart. There, at one mean-value k-point, away from Γ, VASP relaxed 52 defect structures with PBEsol, and then, with r²SCAN+rVV10, the best at each charge that the defect held. A relaxation stops, often at its first step in the second functional, once it is predicted to gain under 4 meV more in the first or 8 meV in the second (16 after its first step), and that gain is counted. One that runs out of steps may have up to 50 meV left. The size correction (after Kumagai and Oba) uses a static permittivity of 16.3. Across a direct gap of only 0.53 eV that permittivity may be too large, and so the correction too small. Of the structures in PBEsol, 36 began from random distortions, at charges of 0, −1 and −2. Where PBEsol left other forms near the best there, the lowest few were relaxed in r²SCAN+rVV10 too. Last, one in PBEsol began from the best structure of a nearby charge. That stage, with its finds carried to nearby charges, lowered the first supercell's own state by 0.07 eV at −1 and 0.10 eV at −2. Since the first supercell's size can decide between close structures, four more of them, at charges of −1 and −2, were relaxed in r²SCAN+rVV10 in a larger one too. No clearly lower state came of that.", "No run was made at a positive charge, since the search stops where PBEsol shows no level of the defect's own for more holes, so such a state isn't ruled out.", "This K has no valence electron left to give once the defect's charge is −2, so at 0 the further holes are on the host's atoms.", "Only the nearest neighbours are listed, so longer bonds may be left out.", "Every value leaves out spin–orbit coupling, which in r²SCAN+rVV10 narrows the host's gap by 0.22 eV (42%).", "The host was relaxed with its symmetry kept. On a coarser k-mesh that both codes took, VASP's gap with the supercell's PAW files differs from our DFT code's in HSE06 by +0.007 eV (+0.8%), and in DD-RSH-CAM by +0.060 eV (+5.9%). The conduction-band bottom is set by our DFT code's gap, so depths below it from VASP's cells would change by as much against VASP's own.", "DD-RSH-CAM's share of exact exchange comes from the electronic permittivity in r²SCAN, and wasn't made self-consistent. Fitted to the screening in the random-phase approximation on r²SCAN's bands, its inverse range is 1.16 Å⁻¹.", "The search can still miss a lower structure. In 91 settled defects of a random sample, twelve further random starting structures at each charge that they held lowered the least energy at some Fermi level by over 0.1 eV in 11, in r²SCAN's first supercell. The median of those falls was 0.4 eV (17% of the gap), and the largest 1.9 eV. Counting unstable charges too, 27 of 424 states fell by over 0.1 eV. This record's values include no such further random structures.", "At a charge of −1 and −2, the stage with random starts replaced the search's earlier state, for a gain of under 0.5 eV. That earlier state may not have gone on to any larger supercell or hybrid, where it could be the lower. ", "To scale any error here, 0.1 eV is 11% of this crystal's gap in HSE06. The tests and other runs of ours that the methods' notes cite mostly used earlier builds of the programs."], "on r²SCAN+rVV10": ["Aligned by the mean electrostatic potential, HSE06's valence-band top lies 0.20 eV below r²SCAN+rVV10's, and its conduction-band bottom 0.18 eV above r²SCAN+rVV10's, whose gap is 0.50 eV with the supercell's settings. Unless it is said below, a deep level stays put while those edges move, so its depth changes by that edge's shift.", "With r²SCAN+rVV10, VASP also relaxed the states that are stable or nearly so in a larger supercell, of 128 atoms whose images lie 17.3 Å apart, and corrected them likewise. That changed their energies by +0.88 eV at 0, +0.43 eV at −1 and +0.14 eV at −2. In that cell they and the perfect crystal were last relaxed with four k-points in place of one, which by itself changed their energies by up to 0.32 eV. The results include those changes, while the structures and the relaxation that follows a capture are the first cell's. Any other charge takes the change of the nearest one that was repeated. Counting from the valence-band top, the first cell alone gave (0/−2) at 0.79 eV. A still larger cell might move (0/−1), (−1/−2) and the formation energy by up to as much again, either way.", "At a charge of −2, it has 4 Sb at 2.98 to 3.31 Å and 2 Ga at 3.25 to 3.57 Å, where Ga had 4 Sb at 2.64 Å, and lies 1.4 Å off the site, and one Sb atom has moved 1.6 Å away from the defect's site, and two Sb have formed a bond of 3.26 Å. At a charge of −1, with one unpaired electron and 45% of the atoms' spin on three Sb, it has 4 Sb at 3.00 to 3.33 Å and 2 Ga at 3.40 to 3.44 Å, where Ga had 4 Sb at 2.64 Å, and lies 1.5 Å off the site, and one Sb atom has moved 1.4 Å away from the defect's site, and two Sb have formed a bond of 3.12 Å. At a charge of 0, it has 6 Sb at 3.04 to 3.55 Å and 4 Ga at 3.47 to 3.65 Å, where Ga had 4 Sb at 2.64 Å, and lies 1.5 Å off the site, and one Sb atom has moved 1.2 Å away from the defect's site, and two Sb have formed a bond of 3.03 Å.", "At a charge of −2 the defect can capture a hole from the valence-band top, which frees 0.45 eV. The atoms then move, by 8.7 amu^½ Å in mass-weighted distance. Any error in HSE06's gap passes into these energies. With the atoms held, the captured hole's level lies near its band as the supercell's own run has that, which needn't be at the edge from which these energies count. So it may be mixed with that band's states, which would weaken the forces, and the relaxation energy, the phonons' energy, the Huang–Rhys factor, the barrier and any emission aren't settled. In our tests of an earlier version of this method in GaN, emission peaks were 0.15 to 0.9 eV too low, or 4 to 26% of its gap. In r²SCAN+rVV10 a larger supercell with four k-points makes the relaxation energy 72% lower. With those four the defect's level is a partly filled band, which can hide a real Jahn–Teller distortion, so that cell's value may itself be too low. Neither cell's value is known to be right. This capture's own is the first cell's, so it and the distance, Huang–Rhys factor, barrier and emission that go with it can't be trusted. The zero-phonon line doesn't depend on it.", "The supercell's shape and volume were held, and the strain around this K reaches its images, so the formation energies may be too high or too low.", "The charge −1 is stable by only 0.03 eV, which is within this method's error, so it may not be stable at all.", "The chemical potentials rest on energies at 0 K in r²SCAN+rVV10, by our DFT code, of the elements, the host and any competing phases, each relaxed within its symmetry and searched for lower magnetic states in small cells. Those phases were picked from lists of known and predicted crystals by earlier calculations and learned potentials' estimates, so one may have been missed. Unmeasured cells that seem to be only the host with a little of the guest weren't counted.", "The formation energy depends only on the difference between the two chemical potentials, and other pairs may give the same.", "At a charge of 0 the larger supercell changed the energy by far more than is usual, so the two cells may have relaxed to different structures, and the energies and levels there are less sure."], "on HSE06": ["Our DFT code then relaxed the perfect cell and three of the defect's structures in HSE06, on the same lattice but without dispersion forces. The perfect cell's atoms hardly moved. The valence-band top is the perfect cell's highest level, moved by HSE06's step from its k-point to the true top, and the gap of 0.9 eV is HSE06's by our DFT code.", "At each structure's end our DFT code searched for a lower electronic state, with the net spin free. The atoms were held in that search, so it can miss a state that is lower only once they have moved. For the states that count it found none more than 0.03 eV lower.", "With r²SCAN+rVV10, VASP also relaxed the states that are stable or nearly so in a larger supercell, of 128 atoms whose images lie 17.3 Å apart, and corrected them likewise. That changed their energies by +0.88 eV at 0, +0.43 eV at −1 and +0.14 eV at −2. In that cell they and the perfect crystal were last relaxed with four k-points in place of one, which by itself changed their energies by up to 0.32 eV. HSE06 wasn't run in that cell, and its energies at those charges are given the same changes. A still larger cell might move a level by up to as much again, either way. Any other charge takes the change of the nearest one that was repeated.", "As the Fermi level rises through the gap, the defect's charge goes from 0 to −2. (0/−2) lies 0.35 eV above the valence-band top and 0.53 eV below the conduction-band bottom. It takes more than one electron at once, but there the charge −1 lies 0.01 eV higher, so near that a negative U isn't shown. No positive state was found to be stable in the gap.", "Counting from the valence-band top, the study from r²SCAN+rVV10's energies, in the same gap, has (0/−1) at 0.39 eV; (−1/−2) at 0.45 eV.", "At a charge of −2, it has 4 Sb at 2.99 to 3.27 Å and 2 Ga at 3.26 to 3.58 Å, where Ga had 4 Sb at 2.64 Å, and lies 1.4 Å off the site, and one Sb atom has moved 1.6 Å away from the defect's site, and two Sb have formed a bond of 3.26 Å. At a charge of 0, it has 6 Sb at 3.04 to 3.57 Å and 4 Ga at 3.49 to 3.66 Å, where Ga had 4 Sb at 2.64 Å, and lies 1.5 Å off the site, and one Sb atom has moved 1.2 Å away from the defect's site, and two Sb have formed a bond of 3.00 Å.", "The defect's own relaxation in HSE06 gained 0.01 eV at 0, 0.01 eV at −1 and 0.01 eV at −2.", "The following capture's numbers are only for information, and aren't settled, since one of its two states isn't counted as stable. At a charge of 0 the defect can capture an electron from the conduction-band bottom, which frees 0.51 eV. The atoms then move, by 6.8 amu^½ Å in mass-weighted distance, and give 0.35 eV to phonons, so the emission peaks at 0.17 eV. By the forces that set off that motion, the phonons' mean energy is 14 meV, and so the Huang–Rhys factor is 25. That makes the band 0.16 eV wide at half its height in the cold, and 0.32 eV at 300 K. The two states' parabolas cross 0.02 eV up, which is the classical barrier to capture without light. Any error in HSE06's gap passes into these energies. This capture is at the level (0/−1), 0.37 eV above the valence-band top and 0.51 eV below the conduction-band bottom. That isn't among the levels above, since the state at a charge of −1 misses being stable by 0.01 eV where it comes nearest. In that state, with one unpaired electron and 48% of the atoms' spin on three Sb, it has 4 Sb at 2.98 to 3.29 Å and 2 Ga at 3.42 to 3.44 Å, where Ga had 4 Sb at 2.64 Å, and lies 1.5 Å off the site, and one Sb atom has moved 1.4 Å away from the defect's site, and two Sb have formed a bond of 3.13 Å.", "At a charge of 0 the larger supercell changed the energy by far more than is usual, so the two cells may have relaxed to different structures, and the energies and levels there are less sure. The capture's numbers may then be far off, since its energy includes that change, and its relaxation is the first cell's."], "on DD-RSH-CAM": ["Our DFT code then relaxed the perfect cell and three of the defect's structures in DD-RSH-CAM, on the same lattice but without dispersion forces. The perfect cell's atoms hardly moved. The valence-band top is the perfect cell's highest level, moved by DD-RSH-CAM's step from its k-point to the true top, and the gap of 1.0 eV is DD-RSH-CAM's by our DFT code. DD-RSH-CAM's share of exact exchange falls from 100% at short range to 7% at long range, which is the inverse of the crystal's electronic permittivity, and is half way between at 0.4 Å.", "At each structure's end our DFT code searched for a lower electronic state, with the net spin free. The atoms were held in that search, so it can miss a state that is lower only once they have moved. For the states that count it found none more than 0.03 eV lower.", "With r²SCAN+rVV10, VASP also relaxed the states that are stable or nearly so in a larger supercell, of 128 atoms whose images lie 17.3 Å apart, and corrected them likewise. That changed their energies by +0.88 eV at 0, +0.43 eV at −1 and +0.14 eV at −2. In that cell they and the perfect crystal were last relaxed with four k-points in place of one, which by itself changed their energies by up to 0.32 eV. DD-RSH-CAM wasn't run in that cell, and its energies at those charges are given the same changes. A still larger cell might move a level by up to as much again, either way. Any other charge takes the change of the nearest one that was repeated.", "As the Fermi level rises through the gap, the defect's charge goes from 0 to −2. (0/−2) lies 0.37 eV above the valence-band top and 0.64 eV below the conduction-band bottom. It takes more than one electron at once, but there the charge −1 lies 0.01 eV higher, so near that a negative U isn't shown. No positive state was found to be stable in the gap.", "Counting from the valence-band top, the study from r²SCAN+rVV10's energies, in HSE06's gap of 0.9 eV, has (0/−1) at 0.39 eV; (−1/−2) at 0.45 eV. That puts (0/−1) 0.49 eV and (−1/−2) 0.43 eV below HSE06's conduction-band bottom.", "At a charge of −2, it has 4 Sb at 2.99 to 3.27 Å and 2 Ga at 3.24 to 3.56 Å, where Ga had 4 Sb at 2.64 Å, and lies 1.4 Å off the site, and one Sb atom has moved 1.6 Å away from the defect's site, and two Sb have formed a bond of 3.25 Å. At a charge of 0, it has 6 Sb at 3.04 to 3.54 Å and 4 Ga at 3.48 to 3.64 Å, where Ga had 4 Sb at 2.64 Å, and lies 1.5 Å off the site, and one Sb atom has moved 1.2 Å away from the defect's site, and two Sb have formed a bond of 3.01 Å.", "The defect's own relaxation in DD-RSH-CAM gained 0.02 eV at 0, 0.02 eV at −1 and 0.02 eV at −2.", "The following capture's numbers are only for information, and aren't settled, since one of its two states isn't counted as stable. At a charge of 0 the defect can capture an electron from the conduction-band bottom, which frees 0.63 eV. The atoms then move, by 7.1 amu^½ Å in mass-weighted distance, and give 0.32 eV to phonons, so the emission peaks at 0.30 eV. By the forces that set off that motion, the phonons' mean energy is 13 meV, and so the Huang–Rhys factor is 24. That makes the band 0.16 eV wide at half its height in the cold, and 0.31 eV at 300 K. The two states' parabolas cross 0.07 eV up, which is the classical barrier to capture without light. Any error in DD-RSH-CAM's gap passes into these energies. This capture is at the level (0/−1), 0.39 eV above the valence-band top and 0.63 eV below the conduction-band bottom. That isn't among the levels above, since the state at a charge of −1 misses being stable by 0.01 eV where it comes nearest. In that state, with one unpaired electron and 47% of the atoms' spin on three Sb, it has 4 Sb at 2.99 to 3.28 Å and 2 Ga at 3.42 Å, where Ga had 4 Sb at 2.64 Å, and lies 1.5 Å off the site, and one Sb atom has moved 1.4 Å away from the defect's site, and two Sb have formed a bond of 3.12 Å.", "At a charge of 0 the larger supercell changed the energy by far more than is usual, so the two cells may have relaxed to different structures, and the energies and levels there are less sure. The capture's numbers may then be far off, since its energy includes that change, and its relaxation is the first cell's."]}, "run_times": ["HSE06 single point, with a search for lower states, in our DFT code, 2 runs (54 atoms): 175 to 236 s each on 8 vCPUs (AMD EPYC).", "HSE06 relaxation, with a search for lower states, in our DFT code, 5 runs (54 atoms): 77 to 1,224 s each on 8 vCPUs (AMD EPYC, Intel Xeon).", "HSE06 band edges of the host in our DFT code (2 atoms): 7 s on 16 vCPUs (AMD EPYC).", "DD-RSH-CAM single point, with a search for lower states, in our DFT code, 2 runs (54 atoms): 216 to 430 s each on 8 vCPUs (AMD EPYC, Intel Xeon).", "DD-RSH-CAM relaxation, with a search for lower states, in our DFT code, 5 runs (54 atoms): 134 to 1,966 s each on 8 vCPUs (AMD EPYC, Intel Xeon).", "DD-RSH-CAM band edges of the host in our DFT code (2 atoms): 6 s on 16 vCPUs (AMD EPYC).", "HSE06 single point of a reference in our DFT code, 2 runs (1 to 4 atoms): 9 to 23 s each on 8 vCPUs (AMD EPYC).", "r²SCAN+rVV10 single point, with a search for lower states, in our DFT code, 4 runs (54 atoms): 44 to 110 s each on 8 vCPUs (AMD EPYC, Intel Xeon).", "r²SCAN+rVV10 single point of a reference in our DFT code, 2 runs (1 to 4 atoms): 3 to 6 s each on 8 vCPUs (AMD EPYC, Intel Xeon).", "G₀W₀ of the host in our DFT code (2 atoms): 26 s on 16 vCPUs (Intel Xeon).", "G₀W₀ of a doped supercell in our DFT code, 2 runs (54 atoms): 84 to 86 s each on 16 vCPUs (AMD EPYC, Intel Xeon)."]}